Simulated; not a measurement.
{"formula": "V2Rh3Pt4", "space_group": "C2/m", "property": "magnetic ground state among collinear orders", "method": {"name": "r²SCAN", "program": "dft", "known_error": "On metals of V to Ni other than oxides and halides in our tests, it told rightly whether a magnet has a net moment or is an antiferromagnet in 82 of 96, made strong magnets' net moments 14% too large on average, and gave moments to 13 of 22 that have no magnetic order. Its competing phases and elements may have used any of our builds. Put on one zero, their energies agreed within 0.13 meV per atom in nine of ten, but about one magnetic run in fifty ended in another state."}, "notes": ["The moments are spins alone, and a site's is that within a sphere whose radius is about 0.4 of its atom's shortest bond.", "A label such as Rh1 counts that element's sites, in the structure's order.", "The values with spin–orbit coupling rest on a further run, with no atom moved and the spins started along c. All the others leave it out.", "The polarisation is averaged over about 0.1 eV.", "Moments that are too large can reverse the polarisation's sign, as they do in iron.", "In our tests r²SCAN made most magnetic metals' net moments too large, a few by over half. A weak moment can be several times too large, and even a large one may not be real."], "caution": "Some of these results are doubtful; see the notes after them.", "structure": {"cell": {"a": 8.647, "b": 3.846, "c": 8.137, "beta": 109.01}, "sites": [["V", "4i", 0.3304, 0, 0.7704], ["Rh", "2a", 0, 0, 0], ["Rh", "4i", 0.3288, 0, 0.4487], ["Pt", "4i", 0.0019, 0, 0.6711], ["Pt", "4i", 0.3319, 0, 0.1081]], "relaxed_in": "r²SCAN", "starting_structure": "a calculated one from the Alexandria database"}, "values": {"magnetic_order": "ferromagnetic", "kind_of_order_is_decided_in_this_method": false, "net_moment_μB_per_formula_unit": 0.85, "magnetisation_T": 0.077, "site_moments_μB": {"V": 0.72, "Rh1": -0.18, "Rh2": -0.23, "Pt2": -0.06}, "spin_polarisation_at_fermi_level_percent": 5, "with_spin_orbit": {"sizes_of_spin_moments_μB": {"V": 0.6, "Rh": 0.17}, "net_spin_moment_μB_per_formula_unit": 0.71}, "without_it_on_the_same_k_points": {"sizes_of_spin_moments_μB": {"V": 0.73, "Rh": 0.23}, "net_spin_moment_μB_per_formula_unit": 0.8}, "list_of_orders": [{"order": "parallel spins", "energy_meV_per_magnetic_atom": 0}, {"order": "spins opposed in all of the V–V pairs at 3.85 Å, all at 3.93 Å, half at 4.73 Å and all at 5.97 Å", "energy_meV_per_magnetic_atom": 3.5}, {"order": "spins opposed in all of the V–V pairs at 3.85 Å, all at 3.93 Å, half at 4.73 Å and none at 5.97 Å", "energy_meV_per_magnetic_atom": 4.1}, {"order": "spins opposed in none of the V–V pairs at 3.85 Å, all at 3.93 Å, none at 4.73 Å and none at 5.97 Å (0.4 μB on V)", "energy_meV_per_magnetic_atom": 6.8}]}, "ground_state": {"method": "r²SCAN", "program": "dft", "energy_above_hull_meV_per_atom": 40}, "notes_on_the_results": {"notes": ["By their coarse meshes of k-points, the list's energies can be several meV off.", "The magnetic order is undecided, since the lowest states are too close to rank with confidence. One of them has opposed spins and no net moment, and the values are for another. DFT often gives a metal weak moments that the real one lacks, so this one's may not be real.", "This is the lowest state found from 14 collinear starts. The list's distances and energies, per V, are from rougher runs with fewer k-points, on the structure relaxed from parallel spins. With the two compared states relaxed and with the full k-points, the best other state lies 3.1 meV per V higher. The list leaves out further states, from +7.9 up."]}}